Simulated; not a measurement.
{"formula": "C4H12N2NiO6S2", "space_group": "P2_1/c", "property": "orbital make-up of the electronic states", "method": {"name": "r²SCAN+rVV10, with Löwdin's projections of the states", "program": "our DFT code", "known_error": "In our tests on 61 crystals, our DFT code and VASP agreed within 0.05 eV on a centre and 1 point on a share nine times in ten, but another choice of orbitals often changes a share by 10 to 60% of itself, and typically moves a centre by 0.1 eV, or by 0.3 for an early metal's d and 0.7 for a metal's p."}, "notes": ["Our DFT code projects the states on free atoms' orbitals, made orthogonal by Löwdin's method, and our own script averages over energy, so counts and shares are approximate.", "A shell's centre is the mean energy of the middle 80% of its filled states, over all its element's atoms, and its marks are the means around their 10% and 90% points. Its count includes its share of the bonds, so a formally empty shell has one too.", "Energies are from the valence-band top, and states are counted down to −12 eV. A shell may have gaps between its marks, so its centre is a mean and needn't be a level. Weight in a distant band can pull a mark far out, and the centre too.", "The shares of the highest filled and the lowest empty state are means over any states that are degenerate with them. Those within 0.3 eV can differ, since a flatter band nearby can outweigh that state.", "The rest of the states lies in shells that aren't named, such as most elements' outer s, or in no orbital, as between the atoms. Most metals' empty p shells aren't projected on, so their neighbours' counts and shares take in part of that weight.", "The remaining notes are on the crystal's structure and ground state.", "Without a U, the gap in r²SCAN+rVV10 of a compound with moments on an open d shell can be several times too narrow.", "r²SCAN+rVV10 can choose the wrong magnetic order, or give one to a crystal that really has none."], "caution": "Some of these results are doubtful; see the notes after them.", "values": {"filled_shells": {"N 2p": {"electrons_per_atom": 4.1, "centre_eV": -5.65, "lower_mark_eV": -9.1, "upper_mark_eV": -1.9}, "H 1s": {"electrons_per_atom": 0.6, "centre_eV": -6.21, "lower_mark_eV": -10.7, "upper_mark_eV": -3.0}, "Ni 3d": {"electrons_per_atom": 8.3, "centre_eV": -1.58, "lower_mark_eV": -4.4, "upper_mark_eV": -0.5}, "C 2p": {"electrons_per_atom": 3.1, "centre_eV": -5.63, "lower_mark_eV": -9.2, "upper_mark_eV": -2.7}, "O 2p": {"electrons_per_atom": 4.9, "centre_eV": -4.0, "lower_mark_eV": -8.0, "upper_mark_eV": -1.7}, "S 3p": {"electrons_per_atom": 1.4, "centre_eV": -7.29, "lower_mark_eV": -10.0, "upper_mark_eV": -4.6}}, "shares_within_0.3_eV_of_the_valence_band_top_percent": {"Ni 3d": 39, "N 2p": 30, "O 2p": 16, "H 1s": 4, "C 2p": 2, "the rest": 9}, "shares_within_0.3_eV_of_the_conduction_band_bottom_percent": {"Ni 3d": 86, "O 2p": 8, "S 3p": 1, "the rest": 4}, "shares_of_the_highest_filled_state_percent": {"Ni 3d": 36, "N 2p": 31, "O 2p": 16, "H 1s": 4, "C 2p": 4, "the rest": 8}, "shares_of_the_lowest_empty_state_percent": {"Ni 3d": 85, "O 2p": 7, "S 3p": 2, "the rest": 5}, "other_spins_edge_below_the_valence_band_top_eV": 0.48, "other_spins_edge_above_the_conduction_band_bottom_eV": 2.43, "top_and_bottom_have_opposite_spins": true}, "structure": {"cell": {"a": 5.024, "b": 8.094, "c": 11.946, "beta": 106.5}, "sites": [["N", "4e", 0.0741, 0.2492, 0.9961], ["H", "4e", 0.0056, 0.263, 0.2752], ["H", "4e", 0.1107, 0.7019, 0.0511], ["H", "4e", 0.1153, 0.1997, 0.5772], ["H", "4e", 0.2798, 0.0555, 0.4361], ["H", "4e", 0.3261, 0.1816, 0.2669], ["H", "4e", 0.4883, 0.2281, 0.4964], ["Ni", "2a", 0, 0, 0], ["C", "4e", 0.228, 0.2418, 0.8188], ["C", "4e", 0.2845, 0.1903, 0.4415], ["O", "4e", 0.24, 0.5646, 0.3893], ["O", "4e", 0.2578, 0.5096, 0.1899], ["O", "4e", 0.3401, 0.546, 0.6467], ["S", "4e", 0.354, 0.0394, 0.8122]], "relaxed_in": "r²SCAN+rVV10", "starting_structure": "a measured one from the Crystallography Open Database"}, "ground_state": {"method": "r²SCAN+rVV10", "program": "our DFT code", "energy_above_hull_meV_per_atom": 166, "magnetic_order": "ferromagnetic", "kind_of_order_is_decided_in_this_method": false}, "notes_on_the_results": {"notes": ["What a shell has below the lowest energy that is counted, as in the 2s bands of N, O and F, is left out, so its count can be short. That limit may run through a band here, so the marks and centres of H 1s may depend on it.", "The remaining notes are on the crystal's structure and ground state.", "The magnetic order is undecided, since the lowest states are too close to rank with confidence."]}, "run_times": {"this_property": ["Our DFT code, r²SCAN+rVV10 single point with density of states (54 atoms, 45 k-points, 385-point k-mesh for the density of states, spin-polarised): 2.6 min on 16 vCPUs (AMD EPYC)."]}}